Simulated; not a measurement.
{"formula": "KInP2O7", "space_group": "P2_1/c", "property": "band gap", "method": {"name": "HSE06, without phonons or spin–orbit coupling, but for the values that name the coupling", "program": "dft"}, "notes": ["Coordinates of k are in the reciprocal axes of the conventional cell."], "values": {"band_gap_eV": 6.01, "gap_type": "direct", "valence_top_at": "Γ", "conduction_bottom_at": "Γ", "least_direct_gap_eV": 6.01, "band_gap_with_spin_orbit_eV": 6.01}, "structure": {"cell": {"a": 7.421, "b": 10.495, "c": 8.462, "beta": 106.81}, "sites": [["K", "4e", 0.1717, 0.1781, 0.0604], ["In", "4e", 0.2351, 0.5983, 0.2576], ["P", "4e", 0.1293, 0.6013, 0.8227], ["P", "4e", 0.4446, 0.6411, 0.6945], ["O", "4e", 0.0109, 0.0027, 0.2156], ["O", "4e", 0.0689, 0.7316, 0.7448], ["O", "4e", 0.1285, 0.5968, 0.999], ["O", "4e", 0.3235, 0.6075, 0.5229], ["O", "4e", 0.3427, 0.5757, 0.8192], ["O", "4e", 0.3586, 0.0846, 0.7611], ["O", "4e", 0.4623, 0.717, 0.2359]], "relaxed_in": "r²SCAN", "starting_structure": "a measured one from the Crystallography Open Database"}, "ground_state": {"method": "r²SCAN", "program": "dft", "energy_above_hull_meV_per_atom": 0, "band_gap_eV": 4.84, "magnetic_order": "none"}, "notes_on_the_results": {"notes": ["The valence bands are as high at the zone-boundary point k = (0.5, 0, 0), to within 0.01 eV.", "Spin–orbit coupling doesn't change the gap in r²SCAN on this structure, and so is taken not to change HSE06's."], "on_the_method": {"known_error": "In our tests on 19 crystals other than halides to which it gave over 6 eV, HSE06 missed the measured gap, mostly an edge of absorption, by 0.65 eV on average, and was usually too narrow."}}, "run_times": {"this_property": ["HSE06 single point with band energies (44 atoms, 8 k-points, bands at 4 k-points): 40 s on 16 vCPUs (AMD EPYC).", "r²SCAN+SOC single point with band energies (44 atoms, 20 k-points, with a search for the band edges over many further k-points): 56 s on 16 vCPUs (AMD EPYC).", "Together these used 26 vCPU-minutes.", "Of these, the runs added for a study of the band edges with spin–orbit coupling (methods run: r²SCAN+SOC) used 15 vCPU-minutes.", "A calculation may also rest on runs that weren't added for it."]}}